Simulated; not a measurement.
{"formula": "Ca8Rh3Au2", "space_group": "Cmmm", "property": "Mössbauer parameters", "of": {"nucleus": "197Au"}, "method": {"name": "r²SCAN", "program": "dft", "known_error": "Those of linear gold(I) were 11 to 38% too small, and those of square-planar gold(III) up to 1.9 mm/s off, most of all where the measured one is near zero."}, "notes": ["Spin–orbit coupling is left out, which can move the gradients at and beside Au. In our tests it moved some heavy elements' by next to nothing, and Bi's in Bi₂Se₃ by over half.", "The line was fitted to shifts from −1.47 to +2.45 mm/s, so one outside that range may be further off."], "values": {"sites": {"Au": {"isomer_shift_mm_per_s": null, "quadrupole_splitting_mm_per_s": -0.45, "Vzz_1e21_V_per_m2": -4.24, "asymmetry": 0.04, "Vzz_axis": "along b"}}}, "structure": {"cell": {"a": 9.831, "b": 14.145, "c": 4.936}, "sites": [["Ca", "4i", 0, 0.1174, 0], ["Ca", "4i", 0, 0.3826, 0], ["Ca", "8q", 0.2475, 0.3832, 0.5], ["Rh", "2c", 0.5, 0, 0.5], ["Rh", "4g", 0.2538, 0, 0], ["Au", "4j", 0, 0.2502, 0.5]], "relaxed_in": "r²SCAN", "starting_structure": "a calculated one from the Alexandria database"}, "ground_state": {"method": "r²SCAN", "program": "dft", "energy_above_hull_meV_per_atom": 57, "magnetic_order": "none"}, "notes_on_the_results": {"notes": ["The parameters are for atoms at rest. Velocities are for the γ ray of 77.3 keV. The splitting has the sign of eQVzz, for the ground level's tabulated quadrupole moment Q of +547 mb (Stone, IAEA, INDC(NDS)-0833, 2021).", "At Au the isomer shift comes out as +7.75 mm/s.", "At Au, a coarser mesh of k-points changes the quadrupole splitting by 0.06 mm/s.", "By Löwdin's projections in the DFT code, Au's d orbitals hold 9.71 electrons, and dxy + dx²−y² − (dxz + dyz)/2 − dz² is +0.01, with z along the axis of Vzz. These counts move charge from anions to cations, so they compare only between sites with like neighbours, and to about 0.03 electron. A positive imbalance makes Vzz more positive, but uneven p orbitals, which aren't counted, often outweigh it.", "The isomer shift is against a source in Pt, from the density at the nucleus by a straight line that is fitted to the measured shifts of 12 sites. It misses those by nearly a fifth of their range, so the shift isn't given as a value."]}, "run_times": {"this_property": ["r²SCAN single point with electric field gradients (13 atoms, 600 k-points): 2.8 min on 4 vCPUs (Intel Xeon).", "r²SCAN single point with electric field gradients on a coarser k-mesh as a check (13 atoms, 250 k-points): 50 s on 4 vCPUs (Intel Xeon).", "r²SCAN single point (13 atoms, 250 k-points): 10 s on 16 vCPUs (AMD EPYC).", "Together these used 17 vCPU-minutes."]}}